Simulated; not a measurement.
{"formula": "Cu3Zn2Si", "space_group": "P6_3/mmc", "property": "relaxed structure and formation energy", "method": {"name": "r²SCAN", "program": "dft", "known_error": "On alloys and other crystals with few anions or none in our tests, it missed measured formation enthalpies by 0.05 eV per atom and volumes by 1.5% on average. Its competing phases and elements may have used any of our builds. Put on one zero, their energies agreed within 0.13 meV per atom in nine of ten, but about one magnetic run in fifty ended in another state."}, "notes": ["A learned potential took the relaxation's first steps, and DFT finished it. No distortion of lower symmetry was looked for, except any that an order of spins or orbitals brings, so the crystal may be unstable against one.", "The hull is built from a list of measured and predicted phases of these elements, in the same method. Most of those were relaxed by a learned potential and then loosely by DFT, which in a few left the potential's cell as it was.", "In our tests the cohesive energies of 22 transition metals missed by 0.4 eV per atom on average, and a compound carries its elements' errors in proportion.", "The states at the Fermi level are averaged over about 0.1 eV.", "The formation energy is relative to fcc Cu, hcp Zn and diamond Si.", "Our list of phases has no other structure of this formula, so none was compared."], "values": {"formation_energy_eV_per_atom": -0.021, "energy_above_hull_meV_per_atom": 77, "cohesive_energy_eV_per_atom": 3.24, "band_gap_eV": 0.0, "states_at_fermi_level_per_eV_per_atom": 0.21, "unenhanced_sommerfeld_coefficient_mJ_per_K2_per_mol_of_atoms": 0.5, "density_g_per_cm3": 7.56, "volume_Å3_per_atom": 12.8, "magnetic_order": "none", "dimensions_of_bonding": 3, "is_polar": false, "nearest_neighbours_Å": {"Cu–Si": 2.35, "Cu–Zn": 2.71}, "neighbours": {"Cu": "2 Si at 2.35 Å, 4 Cu (2 at 2.39 and 2 at 2.48 Å) and 6 Zn (2 at 2.71 and 4 at 2.81 Å) [icosahedron]", "Zn": "9 Cu (3 at 2.71 and 6 at 2.81 Å), 4 Zn (1 at 2.79 and 3 at 2.97 Å) and 3 Si at 2.85 Å", "Si": "6 Cu at 2.35 Å and 6 Zn at 2.85 Å [icosahedron]"}, "shortest_distances_of_other_pairs_Å": {"Si–Si": 3.73}, "lowest_mixture_of_other_formulas": [{"formula": "Cu5Zn8", "space_group": "I-43m", "share_of_atoms": 0.542, "formation_energy_eV_per_atom": -0.126, "structure_is_from": "the Materials Project"}, {"formula": "Cu4Si", "space_group": "P2_13", "share_of_atoms": 0.365, "formation_energy_eV_per_atom": -0.081, "structure_is_from": "our own calculations"}, {"formula": "Si", "share_of_atoms": 0.094}], "energy_above_that_mixture_meV_per_atom": 77}, "structure": {"cell": {"a": 4.874, "c": 7.466}, "sites": [["Cu", "6h", 0.1698, 0.3396, 0.25], ["Zn", "4f", "1/3", "2/3", 0.563], ["Si", "2a", 0, 0, 0]], "relaxed_in": "r²SCAN", "before_relaxation": {"source": "a calculated one from the Alexandria database", "space_group": "P6_3/mmc", "cell": {"a": 4.979, "c": 7.485}, "sites": [["Cu", "6h", 0.1702, 0.3404, 0.25], ["Zn", "4f", "1/3", "2/3", 0.5628], ["Si", "2a", 0, 0, 0]]}}, "notes_on_the_results": {"notes": ["The relaxed crystal is itself among the listed phases, one built by analogy with a form of Mg₂Cu₃Si.", "No lower state came from starting with parallel spins."]}, "run_times": {"relaxation_and_ground_state": ["The learned potential PET-MAD, first guess at the structure, which DFT may not use (12 atoms): 15 s on 4 vCPUs (Intel Xeon).", "r²SCAN single point, 5 runs (12 atoms): from 9 s (75 k-points, spin-polarised) to 18 s (700 k-points) on 4 vCPUs (AMD EPYC), summing to 62 s.", "r²SCAN relaxation, 2 runs (12 atoms): 9 s (320 k-points, 7 steps) and 9 s (700 k-points, 5 steps) on 16 vCPUs (AMD EPYC).", "r²SCAN single point with band energies (12 atoms, 384 k-points, bands at 138 k-points): 10 s on 16 vCPUs (AMD EPYC).", "Together these used 13 vCPU-minutes."]}}